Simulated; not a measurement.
{"formula": "ZrRh2", "space_group": "C2/m", "property": "optical response and colour of a metal", "method": {"name": "r²SCAN", "program": "dft", "known_error": "In our tests on 21 metals, its reflectance near 633 nm missed the measured one by 4 percentage points in the median, but by 19 to 28 in copper, TiN and AuAl₂, and in an earlier test by 38 in VN."}, "notes": ["The spectrum is that of independent particles, without local fields or spin–orbit coupling. The free electrons' damping isn't calculated, but taken as 0.1 eV. The transitions between bands are smeared by 0.1 eV, and their lifetimes, which would smooth peaks and dips, are left out.", "A reflectance is a flat surface's at normal incidence, and the colour is that of its mirror reflection in daylight. They and ε are means over polarisations. The film is free-standing and has that mean ε, and the sunlight is AM1.5G. The sphere is far smaller than the wavelength, and a value for a range is a mean over photon energy. The dip is the lowest clear local minimum from 390 to 750 nm, and its place is only rough.", "The lowest plasmon is taken as the first energy at which ε₁ rises through zero with an ε₂ under 2, or under 5 if that zero is sharp. The strongest peak of energy loss can lie far higher. Over 8 eV ε₁ often grazes zero, so the plasmon can be many eV wide, and another zero could have counted. Its energy hasn't been tested against measurement."], "structure": {"cell": {"a": 8.797, "b": 4.066, "c": 5.536, "beta": 103.5}, "sites": [["Zr", "4i", 0.3581, 0, 0.199], ["Rh", "2a", 0, 0, 0], ["Rh", "2c", 0, 0, 0.5], ["Rh", "4i", 0.3223, 0, 0.6799]], "relaxed_in": "r²SCAN", "starting_structure": "a calculated one from the Alexandria database"}, "values": {"unscreened_plasma_energy_of_free_electrons_eV": 4.25, "least_unscreened_plasma_energy_over_polarisations_eV": 3.61, "polarisation_of_plasmon_and_onset": "in the direction in which the crystal conducts best", "lowest_plasmon_eV": 10.27, "interband_onset_eV": null, "reflectance_percent": {"450 nm": 54, "550 nm": 53, "633 nm": 53, "650 nm": 53}, "permittivity_at_633_nm": {"ε1": 5.8, "ε2": 24}, "dip_in_reflectance": {"wavelength_nm": 530, "reflectance_percent": 53}, "interband_ε2": {"0.5 eV": 83, "0.75 eV": 45, "1 eV": 33, "1.25 eV": 30, "1.5 eV": 28, "2 eV": 24, "3 eV": 22, "5 eV": 14}, "colour_CIELAB": {"L*": 78, "a*": 1, "b*": -1, "C*": 1}, "sunlight_absorbed_by_an_opaque_piece_percent": 41, "daylight_through_a_10_nm_film_percent": 18, "width_of_hyperbolic_range_eV": 0.0, "absorption_of_a_small_sphere_in_water_um2_per_um3": {"400 to 700 nm": 10, "700 to 1350 nm": 4.7}, "mean_interband_ε2_from_800_to_2500_nm": 40}, "ground_state": {"method": "r²SCAN", "program": "dft", "energy_above_hull_meV_per_atom": 49, "magnetic_order": "none"}, "notes_on_the_results": {"notes": ["The free electrons' plasma energy is 4.25 eV (4.6 along b, 4.4 nearly perpendicular to the ab plane and 3.6 at 5° from a). The plasmon is given for light polarised in the direction in which the crystal conducts best. That polarisation's ε₁ first rises through zero at 1.13 eV, but with an ε₂ of 28 that is too damped to count as a plasmon. The lowest zero that is sharp, or has little loss, is the plasmon at 10.27 eV.", "For light polarised in the direction in which the crystal conducts best, the ε₂ of the transitions between bands is already over 1 at 0.3 eV, the lowest energy that is looked at, so no onset is given. A clear window, in which it stays under 1 just above the plasmon, is looked for only where the plasmon lies under 5 eV.", "At 633 nm, depending on the polarisation, the reflectance runs from 52 to 56%, a contrast of 4 points.", "The absorption of a small sphere of it in water has no strong, clear peak between 0.5 and 5 eV, but rises to 38 μm² per μm³ by 5 eV. The sphere's plasmon needs ε₁ near −3.5 and a small ε₂.", "From 2.52 eV to 3.98 eV, ε₁ is negative for one polarisation and positive for another, and that is the widest of several such stretches. But to count as hyperbolic it has to be larger in size than ε₂ in both, and no such range is 0.05 eV wide. Within that stretch it comes nearest at 2.96 eV, where ε is −2.7 + 20i at 5° from a and 4.9 + 20i nearly perpendicular to the ab plane.", "The remaining notes are on the crystal's structure and ground state.", "Another structure of this formula, one from OQMD in space group Pnma, lies 27 meV per atom below the crystal."]}, "run_times": {"this_property": ["r²SCAN single point with independent-particle optics (6 atoms, 648 k-points, 324-point k-mesh for the optics, 107 bands, k·p interpolation between the k-points): 3.0 min on 4 vCPUs (Intel Xeon)."]}}